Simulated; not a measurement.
{"formula": "BaAg2Pa2S7", "space_group": "I4/mmm", "property": "electric field gradients and quadrupole couplings", "method": {"name": "r²SCAN+rVV10", "program": "dft", "known_error": "In our tests on 74 crystals, 83 quadrupole couplings of various elements lay typically 10% from the measured ones, and within 25% four times in five, though small ones can be far off."}, "notes": ["The gradients are for atoms at rest. Vzz is the tensor's principal value of largest size. A coupling is the size of eQVzz/h, for the isotope's tabulated quadrupole moment Q (Stone, IAEA, INDC(NDS)-0833, 2021). A site's number counts its element's sites in the structure's order.", "Spin–orbit coupling is left out, which can move the gradients at and beside Pa. In our tests it moved some heavy elements' by next to nothing, and Bi's in Bi₂Se₃ by over half.", "The remaining notes are on the crystal's structure and ground state.", "Few compounds of Pa have been made, so a missing competing phase is likelier than usual.", "The ground state's two gaps alone don't show whether spin–orbit coupling has inverted the bands.", "r²SCAN+rVV10 puts Cu's and Ag's filled d levels too high, so such a compound's gap is typically 0.6 to 1.1 eV too narrow, and can close.", "With spin–orbit coupling a gap in r²SCAN+rVV10 is usually too narrow, unless the bands are inverted, so it needn't be nearer the real one than the gap without."], "structure": {"cell": {"a": 5.298, "c": 20.449}, "sites": [["Ag", "4d", 0, 0.5, 0.25], ["Ba", "2a", 0, 0, 0], ["Pa", "4e", 0, 0, 0.3718], ["S", "2b", 0, 0, 0.5], ["S", "4e", 0, 0, 0.2481], ["S", "8g", 0, 0.5, 0.1105]], "relaxed_in": "r²SCAN+rVV10", "starting_structure": "a calculated one from the Alexandria database"}, "values": {"sites": {"Ag": {"Vzz_1e21_V_per_m2": 6.1, "asymmetry": 0.0}, "Ba": {"Vzz_1e21_V_per_m2": -1.32, "asymmetry": 0.0, "isotope": "137Ba", "quadrupole_coupling_size_MHz": 7.55, "highest_NQR_line_MHz": 3.78}, "Pa": {"Vzz_1e21_V_per_m2": null}, "S1": {"Vzz_1e21_V_per_m2": -0.078, "asymmetry": 0.0, "Vzz_axis": "along c (towards a neighbouring Pa)", "isotope": "33S", "quadrupole_coupling_size_MHz": 0.131, "highest_NQR_line_MHz": 0.066}, "S2": {"Vzz_1e21_V_per_m2": -8.73, "asymmetry": 0.0, "Vzz_axis": "along c (towards a neighbouring Pa)", "isotope": "33S", "quadrupole_coupling_size_MHz": 14.7, "highest_NQR_line_MHz": 7.33}, "S3": {"Vzz_1e21_V_per_m2": 2.02, "asymmetry": 0.17, "Vzz_axis": "along c (towards a neighbouring Ag)", "isotope": "33S", "quadrupole_coupling_size_MHz": 3.39, "highest_NQR_line_MHz": 1.7}}}, "ground_state": {"method": "r²SCAN+rVV10", "program": "dft", "energy_above_hull_meV_per_atom": 14, "magnetic_order": "none"}, "notes_on_the_results": {"notes": ["In 10²¹ V/m², Vzz comes out as −17.9 (asymmetry 0.00) at Pa. That isn't given as a value, since the f shell may be partly filled, and this calculation can't be relied on for which of its orbitals are filled.", "By Löwdin's projections, S1's p orbital along the axis of Vzz holds 1.42 electrons, and the two across it 1.54 each on average; S2's p orbital along the axis of Vzz holds 1.58 electrons, and the two across it 1.52 each on average; S3's p orbital along the axis of Vzz holds 1.55 electrons, and the two across it 1.52 each on average. These counts move charge from anions to cations, so they compare only between sites with like neighbours, and to about 0.03 electron. In our tests an imbalance of under 0.2 electron followed the gradient poorly.", "The remaining notes are on the crystal's structure and ground state.", "The crystal's relaxation began in space group Immm with 12 atoms in the primitive cell, and ended within 0.03 Å of the higher symmetry of space group I4/mmm."]}, "run_times": {"this_property": ["r²SCAN+rVV10 single point with electric field gradients (12 atoms, 147 k-points): 34 s on 4 vCPUs (AMD EPYC).", "r²SCAN+rVV10 single point (12 atoms, 147 k-points): 39 s on 4 vCPUs (AMD EPYC).", "Together these used 4.9 vCPU-minutes."]}}